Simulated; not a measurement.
{"formula": "Ba3SnO4", "space_group": "Pmn2_1", "property": "electric field gradients and quadrupole couplings", "method": {"name": "r²SCAN", "program": "dft", "known_error": "In our tests on 74 crystals, 83 quadrupole couplings of various elements lay typically 10% from the measured ones, and within 25% four times in five, though small ones can be far off."}, "notes": ["The gradients are for atoms at rest. Vzz is the tensor's principal value of largest size. A coupling is the size of eQVzz/h, for the isotope's tabulated quadrupole moment Q (Stone, IAEA, INDC(NDS)-0833, 2021). A site's number counts its element's sites in the structure's order.", "Spin–orbit coupling is left out, which can move the gradients at and beside Sn. In our tests it moved some heavy elements' by next to nothing, and Bi's in Bi₂Se₃ by over half.", "The remaining notes are on the crystal's structure and ground state.", "The gap in r²SCAN is typically 20 to 30% too narrow, by our tests."], "caution": "Some of these results are doubtful; see the notes after them.", "values": {"sites": {"Ba1": {"Vzz_1e21_V_per_m2": -13.5, "asymmetry": 0.21, "isotope": "137Ba", "quadrupole_coupling_size_MHz": 76.8, "highest_NQR_line_MHz": 38.7}, "Ba2": {"Vzz_1e21_V_per_m2": 8.1, "asymmetry": 0.64, "isotope": "137Ba", "quadrupole_coupling_size_MHz": 46.2, "highest_NQR_line_MHz": 24.6}, "Sn": {"Vzz_1e21_V_per_m2": -30.0, "asymmetry": 0.96}, "O1": {"Vzz_1e21_V_per_m2": 5.49, "asymmetry": 0.26, "Vzz_axis": "along b (towards a neighbouring Sn)", "isotope": "17O", "quadrupole_coupling_size_MHz": 3.4, "highest_NQR_line_MHz": 1.01}, "O2": {"Vzz_1e21_V_per_m2": 5.4, "asymmetry": 0.27, "Vzz_axis": "along c (towards a neighbouring Sn)", "isotope": "17O", "quadrupole_coupling_size_MHz": 3.34, "highest_NQR_line_MHz": 0.989}, "O3": {"Vzz_1e21_V_per_m2": 1.68, "asymmetry": 0.13, "Vzz_axis": "along its bonds to Ba and Sn", "isotope": "17O", "quadrupole_coupling_size_MHz": 1.04, "highest_NQR_line_MHz": 0.312}}}, "structure": {"cell": {"a": 10.451, "b": 5.561, "c": 5.574}, "sites": [["Ba", "2a", 0, 0.2431, 0], ["Ba", "4b", 0.2506, 0.7486, 0.0081], ["Sn", "2a", 0, 0.7514, 0.5087], ["O", "2a", 0, 0.1163, 0.4806], ["O", "2a", 0, 0.7357, 0.8742], ["O", "4b", 0.2491, 0.2394, 0.022]], "relaxed_in": "r²SCAN", "starting_structure": "a calculated one from the Alexandria database"}, "ground_state": {"method": "r²SCAN", "program": "dft", "energy_above_hull_meV_per_atom": 74, "magnetic_order": "none"}, "notes_on_the_results": {"notes": ["By Löwdin's projections, O1's p orbital along the axis of Vzz holds 1.57 electrons, and the two across it 1.72 each on average; O2's p orbital along the axis of Vzz holds 1.57 electrons, and the two across it 1.72 each on average; O3's p orbital along the axis of Vzz holds 1.63 electrons, and the two across it 1.68 each on average. These counts move charge from anions to cations, so they compare only between sites with like neighbours, and to about 0.03 electron. In our tests an imbalance of under 0.2 electron followed the gradient poorly.", "Where the asymmetry is near 1, Vzz's sign and axis say little.", "The remaining notes are on the crystal's structure and ground state.", "The crystal's relaxation moved far from the starting structure."]}, "run_times": {"this_property": ["r²SCAN single point with electric field gradients (16 atoms, 144 k-points): 24 s on 4 vCPUs (AMD EPYC).", "r²SCAN single point (16 atoms, 144 k-points): 35 s on 4 vCPUs (AMD EPYC).", "Together these used 3.9 vCPU-minutes."]}}